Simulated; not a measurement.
{"formula": "Ba2SrBi6Ta6O27", "space_group": "Immm", "property": "refractive index and optical absorption", "method": {"name": "r²SCAN by independent particles, moved to HSE06's gap, without excitons, local fields, phonons or spin–orbit coupling", "program": "dft", "known_error": "In our tests on 54 crystals with direct gaps over 1.2 eV, it missed the refractive index measured below the gap by 3% on average, while Abbe numbers were about a quarter too high, and absorption near the edge was often only half the measured."}, "notes": ["If p, d or f levels of Bi form a band edge, spin–orbit coupling mixes them, which can brighten a weak or forbidden transition, though not one that parity forbids, and can shrink the spread between polarisations.", "The onsets share the error of HSE06's gap. In our tests on 25 oxides of early transition metals to which it gave 2 to 4 eV, HSE06 missed the measured gap, mostly an edge of absorption, by 0.4 eV on average, and was usually too wide.", "Coordinates of k are in the reciprocal axes of the conventional cell.", "The remaining notes are on the crystal's structure and ground state.", "With spin–orbit coupling a gap in r²SCAN is usually too narrow, so it needn't be nearer the real one than the gap without."], "caution": "Some of these results are doubtful; see the notes after them.", "values": {"refractive_index_at_long_wavelengths": 2.25, "electronic_permittivity": 5.06, "refractive_index_at_589_nm": 2.32, "refractive_index_at_589_nm_by_polarisation": {"along a": 2.34, "along b": 2.33, "along c": 2.28}, "birefringence_at_long_wavelengths": 0.051, "birefringence_at_589_nm": 0.055, "abbe_number": 26, "onset_of_direct_absorption_at_1_per_μm_eV": 4.3, "onset_above_band_gap_eV": 0.72, "onset_of_direct_absorption_at_10_per_μm_eV": 4.95, "direct_absorption_at_589_nm_per_μm": 0, "efficiency_of_an_ideal_solar_cell_0.5_μm_thick_by_direct_absorption_percent": 0.0}, "structure": {"cell": {"a": 3.925, "b": 11.78, "c": 24.777}, "sites": [["Ba", "4g", 0, 0.3335, 0], ["Sr", "2a", 0, 0, 0], ["Bi", "4i", 0, 0, 0.1983], ["Bi", "8l", 0, 0.3369, 0.2022], ["Ta", "4i", 0, 0, 0.4106], ["Ta", "8l", 0, 0.3359, 0.4131], ["O", "2c", 0.5, 0.5, 0], ["O", "4h", 0, 0.3307, 0.5], ["O", "4i", 0, 0, 0.3354], ["O", "4j", 0.5, 0, 0.0732], ["O", "4j", 0.5, 0, 0.2505], ["O", "4j", 0.5, 0, 0.4184], ["O", "8l", 0, 0.163, 0.0793], ["O", "8l", 0, 0.1678, 0.2501], ["O", "8l", 0, 0.1677, 0.4169], ["O", "8l", 0, 0.3502, 0.3378]], "relaxed_in": "r²SCAN", "starting_structure": "a calculated one from the Materials Project"}, "ground_state": {"method": "r²SCAN", "program": "dft", "energy_above_hull_meV_per_atom": 19, "magnetic_order": "none"}, "notes_on_the_results": {"notes": ["Every transition is moved up by 0.98 eV, which makes the least direct gap 3.87 eV, as in HSE06. The band gap in HSE06 is 3.58 eV, and without phonons nothing is absorbed between the two. The calculated cell is nearly 3 copies of a smaller one, whose bands it folds together, so the least direct gap here may be an indirect gap of that smaller cell.", "The transition across r²SCAN's least direct gap, at the zone-boundary point k = (0, 0, 1) in this cell's folded zone, is forbidden or nearly so: its Kane energy 2|p|²/m is under 0.01 eV. The first transition at that point whose mean Kane energy is 1 eV or more lies 0.44 eV higher.", "Direct absorption that is under 1 per μm, but can still matter in a thick piece, begins at the least direct gap of 3.87 eV.", "Some polarisation reaches 1 per μm at 4.29 eV, and at 4.59 eV all of them do, a spread of 0.30 eV. By axis, it is first reached at 4.53 eV along a, 4.59 eV along b and 4.29 eV along c.", "Up to 11 eV, the mean ε₂, smoothed by 0.1 eV, has a peak of 8.7 at 6.8 eV.", "Spin–orbit coupling, which is left out, narrows the band gap by 0.46 eV, and may move the onsets by as much. A solar cell's efficiency could be far from this one.", "The remaining notes are on the crystal's structure and ground state.", "The ground state's band edges weren't searched for again with spin–orbit coupling, so its gap with that may be too wide.", "Without spin–orbit coupling, a wide gap in r²SCAN of an oxide of Bi is typically within about 10% of the measured edge of absorption."]}, "run_times": {"this_property": ["HSE06 single point with band energies (42 atoms, 20 k-points, bands at 4 k-points): 45 s on 32 vCPUs (AMD EPYC).", "r²SCAN single point with independent-particle optics (42 atoms, 40 k-points, 20-point k-mesh for the optics, 348 bands, k·p interpolation between the k-points): 1.7 min on 16 vCPUs (AMD EPYC).", "r²SCAN single point with independent-particle optics (42 atoms, 40 k-points, 1 k-point for the optics, 110 empty bands): 31 s on 16 vCPUs (AMD EPYC).", "Together these used 59 vCPU-minutes."]}}